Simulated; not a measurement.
{"subject": "A step of wet etching: the Sn–O bond of Sn(OH)₃–OSn(OH)₃, attacked in water by acetic acid, with 3 further water molecules", "context": "The cluster is a free molecule that stands for one site of SnO₂, with no lattice to hold it. A metal starts with at most four neighbours here, fewer than it has in many solids, and so may react far more easily than its film. Its levels include its uptake of water, which is taken to be fast, so they aren't like for like with a nonmetal's. It can take up only the case's own few waters, which it shares with any second metal, so it may still have too few. The etchant is met in etchants and developers with acetic acid. Clusters and etchants are crossed systematically, so this needn't be a workable etch, and one step's rate isn't a film's etch rate.", "cluster_smiles": "[OH][Sn]([OH])([OH])[O:2][Sn:1]([OH])([OH])[OH]", "etchant_smiles": "[OH:3]C(C)=O", "numbered_atoms": "1 is the centre, 2 leaves it, and 3 or an atom like it attacks. Protons on N, O, S and halogens are free to move, so the names are of the starting forms.", "total_charge": 0, "method": {"search": "A learned potential (OrbMol-v2), with a correction for the solvent that we fitted to DFT, searched at random for the complexes, intermediates and saddles, with protons passing directly or by way of the other molecules. It kept only paths on which the named etchant breaks the named bond, though a water may bind the centre too, and which leave the cluster's other bonds whole. So an attack by another of the molecules, on another bond or on a capping group may be faster. It also left out structures with a further bridge to a metal, which can be much lower. Most of that search ran on a quicker network that we taught to copy the potential, which then refined the lowest. A second search tried more of the waters on each metal, and other ways of sharing them and their protons, at the minima and saddles of the likelier paths, and a third did so again at those that then seemed to decide the barrier. DFT converged those that seemed clearly lower, and ωB97M-V chose among them. B3LYP-D4 binds each of a metal's ligands about 10 kJ/mol more weakly than ωB97M-V. That, and its liking for H₃O⁺, were then allowed for in choosing those forms, the paths and the side wells. All structures are closed shells, so no path by way of radicals, or of the solid's own electrons and holes, was searched.", "structures_and_vibrations": "B3LYP-D4 in PySCF, in a C-PCM continuum of water with SMD's radii (but at least 2 Å for metals), then converged the lowest candidates, followed each saddle downhill to both its ends by relaxations in short steps, and gave the vibrations, by differences of its forces. Its basis is def2-SVP on H to F, and def2-TZVP on heavier atoms without the main groups' f functions, with diffuse functions on N, chalcogens and halogens. Every structure, vibration and energy here is from DFT or beyond. ", "energies": "Final energies are single points by PySCF, in the def2-TZVPD basis with density fitting, in SMD's continuum of water at 25 °C, with SMD18's radii for Br and I and at least 2 Å for each metal. Elements past Kr have def2's scalar-relativistic core potentials, and there is no other relativity, no spin–orbit coupling and no counterpoise correction. The second continuum is C-PCM, with 1.2 times the van der Waals radii (1.32 Å for H, and at least 2.4 Å for metals) and no surface tensions. The values in a vacuum are on the same structures. There most ions with two or more negative charges don't bind their last electrons, which only the basis holds in. CCSD(T) is a composite estimate of its basis limit in a vacuum, with ωB97M-V's solvation energy added: Hartree–Fock in quadruple zeta, MP2's correlation extrapolated from triple and quadruple zeta (both by PySCF), and Psi4's DLPNO-CCSD(T) less its local MP2 in triple zeta, with its normal cut-offs, but for a tight one on pairs and looser ones on triples. The bases are jun-cc-pV(n+d)Z for H, B to F and Al to Cl, cc-pwCVnZ for the d block, and aug-cc-pwCVnZ less its highest diffuse shell for the heavier p block, with core potentials from Cu on. The d block's outer cores and the heavier p block's d shells are correlated, and other cores are frozen. On 14 small reactions of ours, the local approximation was 0.014 eV (0.6% of their mean size) from canonical CCSD(T) on average, and at most 0.04 eV (3%), and bound every complex a little too weakly.", "charges_and_bond_orders": "Charges, Wiberg's bond orders (both in intrinsic atomic orbitals) and frontier levels are ωB97M-V's in SMD. Atoms are numbered by their lines in that point's own structure, and angles are in degrees.", "free_energies": "A free energy adds to each method's energy the zero-point and thermal terms of a rigid rotor and harmonic oscillator, with Grimme's free-rotor entropy for soft modes, at 1 mol/L. Each state is the lowest arrangement that was found for it, with no symmetry number or entropy of conformers, so values are for one bond. Changes of conformer and of hydrogen bonds, the moves of protons away from an intermediate's centre or within the reactants' and products' complexes, and a metal's uptake of water are all taken to be fast.", "barriers_and_rates": "The barrier is the largest rise in free energy along the path, from the separate reactants, their complex, or any intermediate that is reached before that rise's top. B3LYP-D4, with estimated thermal terms, judges which minima off the path are so reached. But where such a minimum seemed deep enough to raise the barrier, and its way in lay within about 30 kJ/mol of that top, ωB97M-V at 25 °C settles it for all methods. Every method's barrier is along the path that is lowest by ωB97M-V, which needn't be its own lowest. Rates are Eyring's, with no tunnelling or recrossing. The continuum is that of pure water at 25 °C at every temperature, which is a rough stand-in for a hot or concentrated bath, and its own entropy is counted in the energy. Bringing molecules together costs a gas's entropy here, so a barrier from the separate reactants probably grows too fast with temperature, by roughly 15 kJ/mol in 100 K, and these rates give no reliable activation energy."}, "known_errors": "These calculations missed their check against measurements, in every method. On 31 measured rates of molecules in water, ωB97M-V's barriers are 13 kJ/mol (17%) off on average, which is over a hundredfold in rate. It orders 49 of 53 clearly different pairs of molecules' rates rightly, but its differences are about as far off as the measured ones are large. Against 19 etch rates of Si, Ge and their compounds, each taken as one site's barrier, it's 27 kJ/mol (30%) off, and orders only 16 of 21 clear pairs rightly, so it doesn't predict selectivities. Its 22 activation energies are 30 kJ/mol (51%) too low on average. No molecule tested an oxidation, fluoride's attack on Si, or any bond of Si or Ge but Si–O, and nothing tested HfO₂, ZrO₂, a low-k film or any III–V compound but AlN. For metals, ωB97M-V's barriers are 15 kJ/mol (29%) too low on average for eight exchanges on dissolved Al and Ga. Against nine etch rates of metals' oxides they are 44 (54%) too low, and order only 8 of 14 clear pairs rightly. In our own tests, three new searches in place of the one, with an earlier and less thorough way of following them up, moved 102 barriers by 4 kJ/mol (6%) on average, 13 of them by over 10, and by at most 26. Converging and vibrating the structures again in a triple-zeta basis on every atom moved 21 smaller cases' barriers by 1.2 kJ/mol (1.4%) on average, and by at most 4. The forces leave out the grid's response. Adding it, on a finer grid, moved 34 structures' free energies by 0.3 kJ/mol on average (0.4% of a typical barrier), and by at most 3.", "separate_reactants": {"about": "The zero of every level is the cluster alone at 1 mol/L, and the etchant together with its waters at 1 mol/L, each in the continuum. Its metal has taken up no more water there, so the other levels include any that it then binds.", "cluster": {"centre": "Sn6", "centre's_charge": 2.04, "centre's_neighbours": [{"atoms": "Sn6–O5", "group": "O(Sn), which leaves", "length_ang": 1.967, "bond_order": 0.71, "charge": -1.03, "hydrogen_bonds_accepted": 0}, {"atoms": "Sn6–O7", "group": "OH", "length_ang": 1.975, "bond_order": 0.72, "charge": -0.91, "hydrogen_bonds_accepted": 0, "angle_from_the_leaving_atom": 105}, {"atoms": "Sn6–O8", "group": "OH", "length_ang": 1.995, "bond_order": 0.66, "charge": -0.9, "hydrogen_bonds_accepted": 1, "angle_from_the_leaving_atom": 103}, {"atoms": "Sn6–O9", "group": "OH", "length_ang": 1.979, "bond_order": 0.71, "charge": -0.91, "hydrogen_bonds_accepted": 0, "angle_from_the_leaving_atom": 114}], "highest_filled_eV": -11.376, "lowest_empty_eV": -0.592}, "etchant_with_its_waters": {"molecules": "C₂H₄O₂ + 3 H₂O", "highest_filled_eV": -10.681}}, "mechanism": "binding first: the metal takes a new group, beside its waters or in place of one, and the bond breaks afterwards", "lowest_path_found": [{"point": "the reactants' complex", "molecules": "Sn₂H₁₂O₁₀ + C₂H₄O₂", "free_energy_at_25_C_kJ_per_mol": {"ωB97M-V": -81.5, "PBE0-D3(BJ)": -69.4, "r²SCAN-D4": -93.7, "LC-ωPBE-D3(BJ)": -78.9, "ωB97M-V in C-PCM": -90.9}, "energy_without_thermal_terms_by_ωB97M-V_kJ_per_mol": -160.6, "centre": "Sn6", "centre's_charge": 1.99, "centre's_neighbours": [{"atoms": "Sn6–O5", "group": "OH(Sn), which leaves", "length_ang": 2.136, "bond_order": 0.41, "charge": -0.87, "hydrogen_bonds_accepted": 0}, {"atoms": "Sn6–O7", "group": "OH", "length_ang": 2.029, "bond_order": 0.57, "charge": -0.88, "hydrogen_bonds_accepted": 1, "angle_from_the_leaving_atom": 85}, {"atoms": "Sn6–O9", "group": "OH", "length_ang": 1.996, "bond_order": 0.68, "charge": -0.94, "hydrogen_bonds_accepted": 0, "angle_from_the_leaving_atom": 90}, {"atoms": "Sn6–O14", "group": "OH", "length_ang": 2.023, "bond_order": 0.58, "charge": -0.88, "hydrogen_bonds_accepted": 1, "angle_from_the_leaving_atom": 83}, {"atoms": "Sn6–O15", "group": "OH", "length_ang": 2.028, "bond_order": 0.62, "charge": -0.96, "hydrogen_bonds_accepted": 0, "angle_from_the_leaving_atom": 174}]}, {"point": "saddle 1", "what": "Between the two ends of its descents, Sn6–O10 forms.", "unstable_mode_per_cm": "64i", "that_mode_mostly_changes": ["Sn6–O10"], "free_energy_at_25_C_kJ_per_mol": {"ωB97M-V": -65.7, "PBE0-D3(BJ)": -46.5, "r²SCAN-D4": -77.1, "LC-ωPBE-D3(BJ)": -59.0, "ωB97M-V in C-PCM": -74.6}, "energy_without_thermal_terms_by_ωB97M-V_kJ_per_mol": -150.3, "centre": "Sn6", "centre's_charge": 1.96, "centre's_neighbours": [{"atoms": "Sn6–O5", "group": "OH(Sn), which leaves", "length_ang": 2.126, "bond_order": 0.41, "charge": -0.85, "hydrogen_bonds_accepted": 0}, {"atoms": "Sn6–O7", "group": "OH", "length_ang": 2.043, "bond_order": 0.54, "charge": -0.86, "hydrogen_bonds_accepted": 1, "angle_from_the_leaving_atom": 87}, {"atoms": "Sn6–O9", "group": "OH", "length_ang": 2.036, "bond_order": 0.56, "charge": -0.89, "hydrogen_bonds_accepted": 1, "angle_from_the_leaving_atom": 86}, {"atoms": "Sn6–O10", "group": "O(C)", "length_ang": 2.704, "bond_order": 0.11, "charge": -0.61, "hydrogen_bonds_accepted": 0, "angle_from_the_leaving_atom": 66}, {"atoms": "Sn6–O14", "group": "OH", "length_ang": 2.028, "bond_order": 0.63, "charge": -0.95, "hydrogen_bonds_accepted": 0, "angle_from_the_leaving_atom": 169}, {"atoms": "Sn6–O15", "group": "OH", "length_ang": 2.013, "bond_order": 0.64, "charge": -0.94, "hydrogen_bonds_accepted": 0, "angle_from_the_leaving_atom": 84}]}, {"point": "intermediate 1", "what": "an intermediate with the bond whole, and a new group other than water on the metal", "molecules": "Sn₂C₂H₁₆O₁₂", "free_energy_at_25_C_kJ_per_mol": {"ωB97M-V": -108.5, "PBE0-D3(BJ)": -89.7, "r²SCAN-D4": -121.2, "LC-ωPBE-D3(BJ)": -104.9, "ωB97M-V in C-PCM": -116.3}, "energy_without_thermal_terms_by_ωB97M-V_kJ_per_mol": -185.0, "centre": "Sn6", "centre's_charge": 1.96, "centre's_neighbours": [{"atoms": "Sn6–O5", "group": "OH(Sn), which leaves", "length_ang": 2.09, "bond_order": 0.46, "charge": -0.87, "hydrogen_bonds_accepted": 0}, {"atoms": "Sn6–O7", "group": "OH₂", "length_ang": 2.172, "bond_order": 0.36, "charge": -0.73, "hydrogen_bonds_accepted": 0, "angle_from_the_leaving_atom": 86}, {"atoms": "Sn6–O8", "group": "OH", "length_ang": 2.008, "bond_order": 0.64, "charge": -0.95, "hydrogen_bonds_accepted": 0, "angle_from_the_leaving_atom": 169}, {"atoms": "Sn6–O9", "group": "OH", "length_ang": 2.017, "bond_order": 0.62, "charge": -0.95, "hydrogen_bonds_accepted": 0, "angle_from_the_leaving_atom": 94}, {"atoms": "Sn6–O13", "group": "O(C)", "length_ang": 2.12, "bond_order": 0.42, "charge": -0.67, "hydrogen_bonds_accepted": 0, "angle_from_the_leaving_atom": 89}, {"atoms": "Sn6–O15", "group": "OH₂", "length_ang": 2.18, "bond_order": 0.35, "charge": -0.74, "hydrogen_bonds_accepted": 0, "angle_from_the_leaving_atom": 85}]}, {"point": "saddle 2", "what": "Between the two ends of its descents, Sn6–O5 breaks and H32 moves from O10 to O5.", "unstable_mode_per_cm": "82i", "that_mode_mostly_changes": ["O5–Sn6"], "free_energy_at_25_C_kJ_per_mol": {"ωB97M-V": -62.8, "PBE0-D3(BJ)": -47.7, "r²SCAN-D4": -75.6, "LC-ωPBE-D3(BJ)": -59.3, "ωB97M-V in C-PCM": -68.1}, "energy_without_thermal_terms_by_ωB97M-V_kJ_per_mol": -140.1, "centre": "Sn6", "centre's_charge": 1.96, "centre's_neighbours": [{"atoms": "Sn6–O5", "group": "OH₂(Sn), which leaves", "length_ang": 2.85, "bond_order": 0.06, "charge": -0.71, "hydrogen_bonds_accepted": 0}, {"atoms": "Sn6–O7", "group": "OH", "length_ang": 2.021, "bond_order": 0.6, "charge": -0.92, "hydrogen_bonds_accepted": 1, "angle_from_the_leaving_atom": 64}, {"atoms": "Sn6–O8", "group": "OH", "length_ang": 2.035, "bond_order": 0.56, "charge": -0.86, "hydrogen_bonds_accepted": 1, "angle_from_the_leaving_atom": 78}, {"atoms": "Sn6–O9", "group": "OH", "length_ang": 2.048, "bond_order": 0.54, "charge": -0.88, "hydrogen_bonds_accepted": 1, "angle_from_the_leaving_atom": 84}, {"atoms": "Sn6–O13", "group": "O(C)", "length_ang": 2.142, "bond_order": 0.42, "charge": -0.66, "hydrogen_bonds_accepted": 0, "angle_from_the_leaving_atom": 85}, {"atoms": "Sn6–O15", "group": "OH", "length_ang": 1.994, "bond_order": 0.67, "charge": -0.94, "hydrogen_bonds_accepted": 0, "angle_from_the_leaving_atom": 174}], "other_changing_bonds": [{"atoms": "O5–H32", "length_ang": 1.023, "bond_order": 0.65}, {"atoms": "O10–H32", "length_ang": 1.535, "bond_order": 0.18}]}, {"point": "the products' complex", "molecules": "SnC₂H₇O₆⁻ + SnH₉O₆⁺", "free_energy_at_25_C_kJ_per_mol": {"ωB97M-V": -93.2, "PBE0-D3(BJ)": -77.1, "r²SCAN-D4": -109.1, "LC-ωPBE-D3(BJ)": -89.8, "ωB97M-V in C-PCM": -101.2}, "energy_without_thermal_terms_by_ωB97M-V_kJ_per_mol": -166.1, "centre": "Sn6", "centre's_charge": 1.95, "centre's_neighbours": [{"atoms": "Sn6–O5", "group": "OH₂(Sn), which leaves", "length_ang": 3.796, "bond_order": 0, "charge": -0.73, "hydrogen_bonds_accepted": 0}, {"atoms": "Sn6–O7", "group": "OH", "length_ang": 2.053, "bond_order": 0.53, "charge": -0.87, "hydrogen_bonds_accepted": 1}, {"atoms": "Sn6–O8", "group": "OH", "length_ang": 2.043, "bond_order": 0.54, "charge": -0.88, "hydrogen_bonds_accepted": 1}, {"atoms": "Sn6–O9", "group": "OH", "length_ang": 2.028, "bond_order": 0.62, "charge": -0.95, "hydrogen_bonds_accepted": 0}, {"atoms": "Sn6–O10", "group": "O(C)", "length_ang": 2.252, "bond_order": 0.31, "charge": -0.63, "hydrogen_bonds_accepted": 0}, {"atoms": "Sn6–O13", "group": "O(C)", "length_ang": 2.242, "bond_order": 0.31, "charge": -0.64, "hydrogen_bonds_accepted": 0}, {"atoms": "Sn6–O15", "group": "OH", "length_ang": 2.043, "bond_order": 0.54, "charge": -0.88, "hydrogen_bonds_accepted": 1}]}], "barrier": {"at_25_C_kJ_per_mol": {"ωB97M-V": 47.9, "PBE0-D3(BJ)": 44.4, "r²SCAN-D4": 48.2, "LC-ωPBE-D3(BJ)": 45.6, "ωB97M-V in C-PCM": 56.1}, "range_over_the_methods_kJ_per_mol": 11.7, "that_range_as_percent_of_ωB97M-V's_barrier": 24, "by_ωB97M-V_it_runs": "from intermediate 3, a side well that is reached more easily than that top, to saddle 2", "its_parts_by_ωB97M-V_kJ_per_mol": {"energy_in_a_vacuum": 44.1, "the_continuum": 3.2, "zero_point_energy": -3.5, "thermal_enthalpy": -2.9, "minus_T_times_entropy": 6.9}, "the_same_rise_by_the_structures'_B3LYP-D4_kJ_per_mol": 40.9}, "rates": [{"celsius": 25, "barrier_by_ωB97M-V_kJ_per_mol": 47.9, "log10_of_the_rate_per_second_with_1_mol_per_L_of_etchant": {"ωB97M-V": 4.4, "PBE0-D3(BJ)": 5.0, "r²SCAN-D4": 4.3, "LC-ωPBE-D3(BJ)": 4.8, "ωB97M-V in C-PCM": 3.0}}, {"celsius": 80, "barrier_by_ωB97M-V_kJ_per_mol": 49.2, "log10_of_the_rate_per_second_with_1_mol_per_L_of_etchant": {"ωB97M-V": 5.6, "PBE0-D3(BJ)": 6.1, "r²SCAN-D4": 5.5, "LC-ωPBE-D3(BJ)": 6.0, "ωB97M-V in C-PCM": 4.4}}], "another_path": {"mechanism": "binding first: the metal takes a new group, beside its waters or in place of one, and the bond breaks afterwards", "points": ["the reactants' complex", "saddle 1", "intermediate 1", {"point": "saddle 3", "what": "Between the two ends of its descents, H32 moves from O10 to O5.", "unstable_mode_per_cm": "576i", "that_mode_mostly_changes": ["O10–H32", "O5–H32"], "free_energy_at_25_C_kJ_per_mol": {"ωB97M-V": -53.6, "PBE0-D3(BJ)": -46.2, "r²SCAN-D4": -73.4, "LC-ωPBE-D3(BJ)": -51.8, "ωB97M-V in C-PCM": -55.7}, "energy_without_thermal_terms_by_ωB97M-V_kJ_per_mol": -126.8, "centre": "Sn6", "centre's_charge": 1.94, "centre's_neighbours": [{"atoms": "Sn6–O5", "group": "OH₂(Sn), which leaves", "length_ang": 2.323, "bond_order": 0.27, "charge": -0.75, "hydrogen_bonds_accepted": 0}, {"atoms": "Sn6–O7", "group": "OH", "length_ang": 2.036, "bond_order": 0.58, "charge": -0.9, "hydrogen_bonds_accepted": 1, "angle_from_the_leaving_atom": 85}, {"atoms": "Sn6–O8", "group": "OH", "length_ang": 1.991, "bond_order": 0.68, "charge": -0.95, "hydrogen_bonds_accepted": 0, "angle_from_the_leaving_atom": 88}, {"atoms": "Sn6–O9", "group": "OH₂", "length_ang": 2.19, "bond_order": 0.34, "charge": -0.73, "hydrogen_bonds_accepted": 0, "angle_from_the_leaving_atom": 84}, {"atoms": "Sn6–O13", "group": "O(C)", "length_ang": 2.163, "bond_order": 0.38, "charge": -0.63, "hydrogen_bonds_accepted": 0, "angle_from_the_leaving_atom": 84}, {"atoms": "Sn6–O15", "group": "OH", "length_ang": 2.012, "bond_order": 0.64, "charge": -0.95, "hydrogen_bonds_accepted": 0, "angle_from_the_leaving_atom": 178}], "other_changing_bonds": [{"atoms": "O5–H32", "length_ang": 1.169, "bond_order": 0.45}, {"atoms": "O10–H32", "length_ang": 1.251, "bond_order": 0.37}]}, {"point": "intermediate 2", "what": "an intermediate with the bond whole, and a new group other than water on the metal", "molecules": "Sn₂C₂H₁₆O₁₂", "free_energy_at_25_C_kJ_per_mol": {"ωB97M-V": -72.9, "PBE0-D3(BJ)": -57.9, "r²SCAN-D4": -90.0, "LC-ωPBE-D3(BJ)": -69.1, "ωB97M-V in C-PCM": -74.0}, "energy_without_thermal_terms_by_ωB97M-V_kJ_per_mol": -146.2, "centre": "Sn6", "centre's_charge": 1.96, "centre's_neighbours": [{"atoms": "Sn6–O5", "group": "OH₂(Sn), which leaves", "length_ang": 2.302, "bond_order": 0.26, "charge": -0.7, "hydrogen_bonds_accepted": 0}, {"atoms": "Sn6–O7", "group": "OH", "length_ang": 2.011, "bond_order": 0.63, "charge": -0.95, "hydrogen_bonds_accepted": 0, "angle_from_the_leaving_atom": 81}, {"atoms": "Sn6–O8", "group": "OH", "length_ang": 2.009, "bond_order": 0.64, "charge": -0.95, "hydrogen_bonds_accepted": 0, "angle_from_the_leaving_atom": 177}, {"atoms": "Sn6–O9", "group": "OH₂", "length_ang": 2.156, "bond_order": 0.37, "charge": -0.74, "hydrogen_bonds_accepted": 0, "angle_from_the_leaving_atom": 83}, {"atoms": "Sn6–O13", "group": "O(C)", "length_ang": 2.139, "bond_order": 0.41, "charge": -0.65, "hydrogen_bonds_accepted": 0, "angle_from_the_leaving_atom": 86}, {"atoms": "Sn6–O15", "group": "OH", "length_ang": 2.039, "bond_order": 0.56, "charge": -0.87, "hydrogen_bonds_accepted": 1, "angle_from_the_leaving_atom": 84}], "imaginary_modes_counted_as_real_per_cm": ["46i"]}, {"point": "saddle 4", "what": "Between the two ends of its descents, Sn6–O5 breaks.", "unstable_mode_per_cm": "82i", "that_mode_mostly_changes": ["O5–Sn6"], "free_energy_at_25_C_kJ_per_mol": {"ωB97M-V": -63.2, "PBE0-D3(BJ)": -48.3, "r²SCAN-D4": -75.9, "LC-ωPBE-D3(BJ)": -59.9, "ωB97M-V in C-PCM": -68.8}, "energy_without_thermal_terms_by_ωB97M-V_kJ_per_mol": -139.6, "centre": "Sn6", "centre's_charge": 1.96, "centre's_neighbours": [{"atoms": "Sn6–O5", "group": "OH₂(Sn), which leaves", "length_ang": 2.848, "bond_order": 0.06, "charge": -0.71, "hydrogen_bonds_accepted": 0}, {"atoms": "Sn6–O7", "group": "OH", "length_ang": 2.022, "bond_order": 0.6, "charge": -0.92, "hydrogen_bonds_accepted": 1, "angle_from_the_leaving_atom": 64}, {"atoms": "Sn6–O8", "group": "OH", "length_ang": 2.036, "bond_order": 0.56, "charge": -0.86, "hydrogen_bonds_accepted": 1, "angle_from_the_leaving_atom": 78}, {"atoms": "Sn6–O9", "group": "OH", "length_ang": 2.047, "bond_order": 0.54, "charge": -0.88, "hydrogen_bonds_accepted": 1, "angle_from_the_leaving_atom": 84}, {"atoms": "Sn6–O13", "group": "O(C)", "length_ang": 2.141, "bond_order": 0.42, "charge": -0.66, "hydrogen_bonds_accepted": 0, "angle_from_the_leaving_atom": 85}, {"atoms": "Sn6–O15", "group": "OH", "length_ang": 1.994, "bond_order": 0.67, "charge": -0.94, "hydrogen_bonds_accepted": 0, "angle_from_the_leaving_atom": 174}]}, "the products' complex"], "barrier_at_25_C_kJ_per_mol": {"ωB97M-V": 57.1, "PBE0-D3(BJ)": 46.0, "r²SCAN-D4": 50.5, "LC-ωPBE-D3(BJ)": 53.1, "ωB97M-V in C-PCM": 68.5}}, "other_minima": [{"point": "intermediate 3", "what": "an intermediate with the bond whole, and a new group other than water on the metal", "molecules": "Sn₂C₂H₁₄O₁₁ + H₂O", "free_energy_at_25_C_kJ_per_mol": {"ωB97M-V": -110.7, "PBE0-D3(BJ)": -92.1, "r²SCAN-D4": -123.9, "LC-ωPBE-D3(BJ)": -104.7, "ωB97M-V in C-PCM": -124.2}, "energy_without_thermal_terms_by_ωB97M-V_kJ_per_mol": -187.5, "centre": "Sn6", "centre's_charge": 1.96, "centre's_neighbours": [{"atoms": "Sn6–O5", "group": "OH(Sn), which leaves", "length_ang": 2.105, "bond_order": 0.45, "charge": -0.86, "hydrogen_bonds_accepted": 0}, {"atoms": "Sn6–O8", "group": "OH", "length_ang": 2.036, "bond_order": 0.55, "charge": -0.88, "hydrogen_bonds_accepted": 1, "angle_from_the_leaving_atom": 87}, {"atoms": "Sn6–O9", "group": "OH", "length_ang": 2.028, "bond_order": 0.56, "charge": -0.88, "hydrogen_bonds_accepted": 1, "angle_from_the_leaving_atom": 86}, {"atoms": "Sn6–O10", "group": "O(C)", "length_ang": 2.224, "bond_order": 0.33, "charge": -0.63, "hydrogen_bonds_accepted": 0, "angle_from_the_leaving_atom": 87}, {"atoms": "Sn6–O13", "group": "O(C)", "length_ang": 2.254, "bond_order": 0.31, "charge": -0.62, "hydrogen_bonds_accepted": 0, "angle_from_the_leaving_atom": 85}, {"atoms": "Sn6–O15", "group": "OH", "length_ang": 2.021, "bond_order": 0.63, "charge": -0.95, "hydrogen_bonds_accepted": 0, "angle_from_the_leaving_atom": 176}], "imaginary_modes_counted_as_real_per_cm": ["5i"]}], "ways_into_side_wells": [{"from": "intermediate 1", "to": "intermediate 3", "point": "saddle 5", "what": "Between the two ends of its descents, Sn6–O13 forms.", "unstable_mode_per_cm": "45i", "that_mode_mostly_changes": ["Sn6–O13"], "free_energy_at_25_C_kJ_per_mol": {"ωB97M-V": -84.6, "PBE0-D3(BJ)": -67.5, "r²SCAN-D4": -96.2, "LC-ωPBE-D3(BJ)": -78.7, "ωB97M-V in C-PCM": -94.0}, "energy_without_thermal_terms_by_ωB97M-V_kJ_per_mol": -165.4, "centre": "Sn6", "centre's_charge": 1.96, "centre's_neighbours": [{"atoms": "Sn6–O5", "group": "OH(Sn), which leaves", "length_ang": 2.105, "bond_order": 0.44, "charge": -0.86, "hydrogen_bonds_accepted": 0}, {"atoms": "Sn6–O8", "group": "OH", "length_ang": 2.022, "bond_order": 0.57, "charge": -0.88, "hydrogen_bonds_accepted": 1, "angle_from_the_leaving_atom": 89}, {"atoms": "Sn6–O9", "group": "OH", "length_ang": 2.022, "bond_order": 0.58, "charge": -0.86, "hydrogen_bonds_accepted": 1, "angle_from_the_leaving_atom": 84}, {"atoms": "Sn6–O10", "group": "O(C)", "length_ang": 2.138, "bond_order": 0.42, "charge": -0.66, "hydrogen_bonds_accepted": 0, "angle_from_the_leaving_atom": 177}, {"atoms": "Sn6–O13", "group": "O(C)", "length_ang": 2.668, "bond_order": 0.13, "charge": -0.62, "hydrogen_bonds_accepted": 0, "angle_from_the_leaving_atom": 125}, {"atoms": "Sn6–O15", "group": "OH", "length_ang": 1.995, "bond_order": 0.68, "charge": -0.92, "hydrogen_bonds_accepted": 0, "angle_from_the_leaving_atom": 86}]}], "net_reaction": {"about": "That bond's reaction with the neutral reagent, between separate molecules in the continuum with no explicit water, each at 1 mol/L but for water, which is pure. Against eight measured equilibria, ωB97M-V's net reactions are 28 kJ/mol (109%) too favourable for the four in which HF replaces a borate's OH, and 6 (47%) off on average for the rest.", "smiles": "CC(=O)O + [OH][Sn]([OH])([OH])[O][Sn]([OH])([OH])[OH] >> CC(=O)[O][Sn]([OH])([OH])[OH] + [OH][Sn]([OH])([OH])[OH]", "free_energy_at_25_C_kJ_per_mol": {"ωB97M-V": 12.2, "PBE0-D3(BJ)": 12.0, "r²SCAN-D4": 12.4, "LC-ωPBE-D3(BJ)": 11.7, "CCSD(T)": 16.2, "ωB97M-V in C-PCM": 21.0}, "energy_without_thermal_terms_by_ωB97M-V_kJ_per_mol": 27.0}, "other_saddles_or_held_points": {"about": "These are the structures' own B3LYP-D4 energies, with no thermal terms, above the reactants' complex. None is on the paths above.", "list": [{"between": ["intermediate 1", "an intermediate with the bond whole, and a new group other than water on the metal"], "is_a_saddle": true, "energy_kJ_per_mol": 26.7, "changing_bonds_ang": ["O–H 1.41", "O–H 1.10", "O–H 1.08", "O–H 1.37"]}, {"between": ["an intermediate with the bond whole, and a new group other than water on the metal", "an intermediate with the bond whole, and a new group other than water on the metal"], "is_a_saddle": true, "energy_kJ_per_mol": 40.3, "changing_bonds_ang": ["O–H 1.19", "O–H 1.23"]}, {"between": ["intermediate 1", "an intermediate with the bond whole, and a new group other than water on the metal"], "is_a_saddle": true, "energy_kJ_per_mol": 42.9, "changing_bonds_ang": ["O–H 1.66", "O–H 1.16", "O–H 1.26"]}, {"between": ["the reactants' complex", "an intermediate with the bond whole, and a new group other than water on the metal"], "is_a_saddle": false, "energy_kJ_per_mol": 60.1, "changing_bonds_ang": ["Sn–O 3.65"]}]}, "starts_in_the_search": 8805, "series": ["M(OH)₃–OM(OH)₃, in which what changes is the element M", "Sn(OH)₃ bound to a metal through O, in which what changes is the group that leaves", "Sn(OH)₃–OSn(OH)₃ with each etchant"], "structures_ang": {"the separate cluster": ["O -0.421 2.334 -2.634", "Sn 0.180 0.632 -1.827", "O -1.184 -0.805 -1.900", "O 1.748 0.266 -2.974", "O 0.705 0.895 0.064", "Sn 0.072 -0.106 1.635", "O -0.636 1.274 2.857", "O -1.339 -1.302 0.886", "O 1.493 -1.067 2.622", "H -1.204 2.687 -2.177", "H -1.347 -1.128 -0.982", "H 2.152 -0.593 -2.761", "H -0.697 0.946 3.771", "H -1.331 -2.187 1.290", "H 1.810 -1.846 2.132"], "the reactants' complex": ["O 1.423 -0.975 -2.093", "Sn 1.834 0.712 -0.751", "O 3.639 0.707 -1.649", "O 1.012 1.849 -2.474", "O -0.170 0.544 -0.181", "Sn -1.998 0.040 -1.166", "O -1.022 -1.651 -1.720", "O 2.234 -0.670 0.708", "O -2.949 0.056 0.588", "O 0.887 -1.522 2.668", "C -0.202 -0.885 3.013", "C -0.878 -1.419 4.240", "O -0.636 0.092 2.386", "O -1.548 1.668 -2.279", "O -3.683 -0.281 -2.246", "O 2.145 2.427 0.276", "H 1.593 -0.787 -3.031", "H 4.155 1.481 -1.375", "H -0.008 1.860 -2.482", "H 0.463 -1.323 -2.026", "H 3.181 -0.738 0.907", "H -2.331 0.081 1.344", "H -4.256 -0.932 -1.809", "H -1.859 -0.950 4.377", "H -0.241 -1.201 5.114", "H -0.978 -2.512 4.170", "H 1.381 -1.115 1.848", "H -2.116 1.745 -3.063", "H 1.304 2.777 -2.477", "H -0.232 0.391 0.802", "H 1.357 2.673 0.786", "H -1.502 -2.139 -2.408"], "saddle 1": ["O 3.170 -1.973 0.979", "Sn 2.310 -0.477 -0.074", "O 4.034 0.093 -0.949", "O 2.100 0.961 1.373", "O 0.364 -1.003 0.551", "Sn -1.552 -1.030 -0.372", "O -1.072 0.784 -1.182", "O 1.836 -1.874 -1.732", "O -0.715 -2.300 -1.725", "O -1.378 0.668 1.727", "C -1.200 1.886 1.591", "C -2.340 2.854 1.498", "O -0.013 2.428 1.488", "O -3.444 -0.730 -1.036", "O -2.050 -2.234 1.162", "O 1.416 0.937 -1.474", "H 2.505 -2.462 1.490", "H 4.767 -0.466 -0.645", "H 2.866 1.555 1.424", "H 0.380 0.930 -1.435", "H -3.015 -2.296 1.244", "H -1.168 -2.294 -2.583", "H 0.778 1.767 1.463", "H -3.212 2.468 2.041", "H -2.609 2.945 0.432", "H -2.056 3.849 1.866", "H 2.305 -2.721 -1.648", "H 0.839 -2.094 -1.806", "H -4.043 -1.431 -0.732", "H 0.180 -0.528 1.386", "H 1.670 0.782 -2.399", "H -1.655 1.007 -1.924"], "intermediate 1": ["O -2.657 0.161 -0.127", "Sn -1.656 -1.562 0.437", "O -0.305 -3.370 0.863", "O -3.250 -2.792 0.673", "O 0.216 -0.595 0.070", "Sn 0.923 0.778 -1.339", "O -0.995 1.767 -1.097", "O 1.249 2.195 -2.724", "O 2.691 -0.164 -1.583", "O 1.592 0.590 1.959", "C 1.817 1.715 1.478", "C 2.391 2.829 2.314", "O 1.580 2.030 0.240", "O -1.504 -1.189 2.423", "O -0.059 -0.514 -2.794", "O -1.429 -2.183 -1.507", "H -1.740 1.145 -0.699", "H 0.434 -3.467 0.237", "H 0.101 -3.339 1.747", "H -2.272 -2.458 -1.899", "H -0.593 -0.037 -3.451", "H -3.144 0.550 0.617", "H -1.342 2.166 -1.913", "H 3.339 3.166 1.867", "H 2.559 2.501 3.346", "H 1.700 3.686 2.300", "H 2.106 2.055 -3.156", "H -0.897 -0.455 2.607", "H -0.678 -1.223 -2.342", "H -3.625 -2.700 1.563", "H 2.746 -0.949 -1.016", "H 0.702 -0.338 0.905"], "saddle 2": ["O -1.777 -1.911 -1.455", "Sn -1.318 -2.186 0.662", "O -1.590 -4.158 0.311", "O -0.454 -2.228 2.487", "O -0.861 -0.076 0.519", "Sn 0.585 1.155 -1.606", "O -1.264 1.892 -1.251", "O 1.869 -0.296 -0.983", "O -0.347 -0.255 -2.761", "O 0.711 1.435 1.832", "C 1.332 2.325 1.217", "C 2.102 3.384 1.962", "O 1.377 2.424 -0.074", "O -3.203 -1.626 1.133", "O 1.486 2.180 -3.060", "O 0.709 -2.381 -0.099", "H -1.202 -1.231 -1.983", "H -1.381 -4.670 1.108", "H 0.296 -0.797 -3.246", "H 0.813 -3.077 -0.770", "H 2.040 2.893 -2.700", "H -2.707 -1.672 -1.606", "H -1.213 2.737 -0.776", "H 1.708 4.375 1.688", "H 3.157 3.352 1.649", "H 2.026 3.238 3.046", "H 2.522 0.035 -0.344", "H -3.786 -2.402 1.159", "H 1.186 -1.539 -0.455", "H -1.088 -1.932 3.160", "H -1.484 0.557 0.095", "H -0.246 0.453 1.142"], "the products' complex": ["O -1.144 1.985 1.100", "Sn 0.086 1.533 2.845", "O -1.530 1.763 4.040", "O 0.780 3.429 2.759", "O -0.585 -0.518 2.490", "Sn -0.331 -1.053 -1.259", "O 1.111 0.381 -0.975", "O 0.317 -1.843 0.510", "O -1.623 -2.544 -1.727", "O 1.103 -2.084 -2.657", "C 0.687 -1.414 -3.656", "C 1.234 -1.636 -5.028", "O -0.240 -0.562 -3.445", "O 1.613 1.081 1.382", "O -1.744 0.312 -0.700", "O 1.350 0.864 4.270", "H -1.385 1.270 0.388", "H -2.270 2.153 3.548", "H 0.279 3.995 3.367", "H 1.010 1.138 -1.573", "H -2.634 -0.068 -0.622", "H -2.284 -2.649 -1.025", "H 2.277 0.450 1.706", "H 1.194 -0.708 -5.613", "H 0.594 -2.384 -5.525", "H 2.257 -2.030 -4.979", "H 0.040 -2.768 0.610", "H 1.370 0.801 0.403", "H -1.552 -0.609 2.464", "H -0.208 -1.052 1.690", "H -0.848 2.777 0.622", "H 1.078 -0.008 4.593"], "saddle 3": ["O -1.313 -2.488 -1.128", "Sn -0.792 -2.353 0.819", "O -0.869 -4.313 1.291", "O 1.147 -2.161 1.274", "O -0.511 -0.201 0.257", "Sn 0.906 0.625 -1.388", "O -0.629 1.889 -1.825", "O 2.203 -0.797 -0.880", "O -0.151 -0.801 -2.671", "O 0.441 1.212 1.967", "C 1.290 1.982 1.429", "C 2.015 2.987 2.272", "O 1.576 1.950 0.185", "O -2.226 -1.762 2.070", "O 2.176 1.333 -2.778", "O -2.738 0.961 -0.477", "H -1.390 -3.412 -1.418", "H -1.785 -4.630 1.342", "H -0.636 -1.519 -2.125", "H -2.128 1.430 -1.106", "H 1.773 2.062 -3.274", "H -0.816 -0.390 -3.250", "H -0.397 2.799 -1.579", "H 3.091 2.750 2.253", "H 1.648 2.978 3.305", "H 1.891 3.987 1.830", "H 1.910 -1.307 -0.090", "H -2.398 -0.808 2.009", "H -3.293 0.389 -1.029", "H 1.532 -3.016 1.527", "H -1.428 0.177 0.045", "H -0.100 0.443 1.143"], "intermediate 2": ["O -1.293 -2.188 -1.638", "Sn -1.183 -2.306 0.404", "O -1.207 -4.327 0.356", "O -0.678 -2.037 2.347", "O -0.851 0.101 0.235", "Sn 0.191 1.327 -1.411", "O -1.444 2.468 -1.147", "O 1.026 2.477 -2.831", "O -0.907 0.021 -2.730", "O 0.627 1.074 1.975", "C 1.302 1.987 1.444", "C 2.242 2.823 2.267", "O 1.249 2.275 0.188", "O -3.129 -1.756 0.495", "O 1.550 -0.194 -1.391", "O 0.986 -2.190 0.087", "H -0.717 -2.846 -2.060", "H -1.067 -4.692 1.243", "H -1.766 0.390 -2.997", "H 1.260 -1.387 -0.499", "H 2.434 0.144 -1.173", "H -1.093 -0.922 -2.297", "H -1.368 3.288 -1.661", "H 3.266 2.687 1.887", "H 2.195 2.542 3.326", "H 1.985 3.886 2.144", "H 1.818 2.056 -3.203", "H -3.410 -1.633 1.416", "H 1.483 -2.110 0.919", "H -1.468 -1.861 2.884", "H -1.748 0.467 0.355", "H -0.283 0.436 1.066"], "saddle 4": ["O -1.856 -1.913 -1.362", "Sn -1.318 -2.173 0.740", "O -1.598 -4.147 0.404", "O -0.513 -2.167 2.591", "O -0.871 -0.065 0.573", "Sn 0.470 1.176 -1.611", "O -1.364 1.898 -1.160", "O 1.791 -0.271 -1.058", "O -0.507 -0.235 -2.726", "O 0.753 1.452 1.814", "C 1.341 2.347 1.174", "C 2.134 3.411 1.886", "O 1.330 2.447 -0.117", "O -3.180 -1.607 1.277", "O 1.290 2.216 -3.102", "O 0.685 -2.359 -0.105", "H -1.315 -1.224 -1.913", "H -1.423 -4.651 1.215", "H 0.117 -0.768 -3.244", "H 0.768 -3.064 -0.768", "H 1.865 2.923 -2.766", "H -2.796 -1.694 -1.481", "H -1.296 2.744 -0.687", "H 2.103 3.265 2.973", "H 1.724 4.399 1.628", "H 3.175 3.385 1.531", "H 2.474 0.061 -0.453", "H -3.769 -2.377 1.316", "H 1.139 -1.517 -0.491", "H 0.389 -2.523 2.579", "H -1.511 0.569 0.176", "H -0.230 0.464 1.168"], "intermediate 3": ["O 3.051 -0.261 -0.934", "Sn 2.048 1.276 -0.046", "O 0.744 2.766 0.913", "O 3.614 2.280 0.755", "O 0.215 0.222 -0.308", "Sn -1.465 -0.199 0.888", "O 2.101 0.229 1.885", "O -0.149 -0.899 2.275", "O -1.601 1.809 1.139", "O -1.663 -2.099 -0.252", "C -2.357 -1.551 -1.177", "C -2.895 -2.358 -2.310", "O -2.577 -0.303 -1.070", "O 1.862 2.228 -1.818", "O -3.161 -0.549 1.930", "O 1.030 -1.542 -2.183", "H 3.538 -0.788 -0.282", "H -0.223 2.461 1.078", "H 3.949 2.930 0.117", "H 1.219 -0.229 2.145", "H -3.343 -1.500 1.984", "H -2.160 2.057 1.892", "H 2.375 0.784 2.634", "H -2.127 -3.060 -2.665", "H -3.241 -1.711 -3.124", "H -3.743 -2.951 -1.930", "H 1.093 3.108 1.753", "H 1.228 2.958 -1.755", "H 0.906 -2.448 -1.863", "H -0.537 -0.949 3.163", "H 1.905 -1.250 -1.816", "H 0.363 -0.461 -1.018"], "saddle 5": ["O -1.445 -0.458 -2.288", "Sn -2.470 -1.123 -0.444", "O -4.214 -0.948 -1.445", "O -2.095 -3.049 -0.912", "O -0.538 -0.913 0.438", "Sn 1.004 0.517 0.344", "O -3.301 -1.500 1.376", "O -0.365 1.973 0.649", "O 0.960 0.100 -1.634", "O 2.588 1.937 0.130", "C 3.659 1.228 -0.091", "C 4.944 1.978 -0.280", "O 3.576 -0.013 -0.130", "O -2.660 1.037 -0.016", "O 1.539 -0.162 2.142", "O -1.088 -2.196 2.766", "H -0.470 -0.193 -2.136", "H -4.107 -1.175 -2.382", "H -1.198 -3.300 -0.640", "H -2.006 -2.047 2.421", "H 2.436 0.125 2.375", "H 1.507 0.705 -2.161", "H -3.702 -0.702 1.756", "H 5.157 2.558 0.631", "H 4.828 2.696 -1.107", "H 5.772 1.291 -0.489", "H -0.082 2.844 0.326", "H -1.781 1.501 0.223", "H -0.956 -3.156 2.731", "H -3.066 1.541 -0.741", "H -1.877 0.297 -2.721", "H -0.549 -1.395 1.309"]}, "run_times": ["search by a learned potential (OrbMol-v2) plus a model of solvation (32 atoms): 837 s on 32 vCPUs (Intel Xeon).", "convergence of saddles, with the descents to their ends, by B3LYP-D4 in C-PCM water, in PySCF, 15 runs (32 atoms): 426 to 4,697 s each on 16 vCPUs (AMD EPYC, Intel Xeon).", "relaxation of the lowest candidates by B3LYP-D4 in C-PCM water, in PySCF, 10 runs (32 atoms): 448 to 1,090 s each on 16 vCPUs (AMD EPYC, Intel Xeon).", "search by a learned potential (OrbMol-v2) plus a model of solvation, 6 runs (14 to 32 atoms): 139 to 2,863 s each on 16 vCPUs (AMD EPYC, Intel Xeon).", "vibrations by B3LYP-D4 in C-PCM water, in PySCF, 12 runs (32 atoms): 1,067 to 3,267 s each on 32 vCPUs (AMD EPYC, Intel Xeon).", "def2-TZVPD single points in PySCF, in four functionals in SMD water, and in ωB97M-V also in C-PCM and a vacuum, 21 runs (32 atoms): 1,034 to 2,265 s each on 8 vCPUs (AMD EPYC, Intel Xeon).", "relaxation of the lowest candidates by B3LYP-D4 in C-PCM water, in PySCF (15 atoms): 288 s on 8 vCPUs (AMD EPYC).", "vibrations by B3LYP-D4 in C-PCM water, in PySCF, 3 runs (14 to 17 atoms): 126 to 254 s each on 16 vCPUs (AMD EPYC).", "relaxation of the lowest candidates by B3LYP-D4 in C-PCM water, in PySCF, 4 runs (8 to 17 atoms): 30 to 274 s each on 4 vCPUs (AMD EPYC).", "search by a learned potential (OrbMol-v2) plus a model of solvation, 2 runs (8 to 9 atoms): 22 to 143 s each on 4 vCPUs (AMD EPYC).", "vibrations by B3LYP-D4 in C-PCM water, in PySCF, 2 runs (8 to 9 atoms): 50 to 149 s each on 4 vCPUs (AMD EPYC, Intel Xeon).", "def2-TZVPD single points in PySCF, in four functionals in SMD water, and in ωB97M-V also in C-PCM and a vacuum, 5 runs (8 to 17 atoms): 44 to 378 s each on 4 vCPUs (AMD EPYC, Intel Xeon)."]}